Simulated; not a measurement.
{"step": "cyclo[CH2CH2CH2CHCHCH]* → chd* + H*", "abbreviations": {"chd": "1,3-cyclohexadiene, C6H8"}, "face": "Ir(211)", "about": "Part of a network of reactions for the thermal atomic layer deposition of Ir on itself. The slab was cut from the crystal at rev-vdW-DF2's lattice (a = 3.859 Å), and is 8.5 Å thick, with its lowest 50% of atoms held. It has (111) terraces three atoms wide, between (100) steps. In rev-vdW-DF2's tests of this slab with Cl, CO and an adatom, a finer k-mesh than the energies' moved an energy of adsorption by up to 0.008 eV (0.4%), a wider cell (where the site was the same) by 0.009 eV (0.5%), and more held layers by 0.02 eV (1.2%), where the percentages are of those energies' mean size.", "method": "Plane-wave PAW DFT in our DFT code. rev-vdW-DF2 made the structures and vibrations, from starts that learned potentials proposed, and r²SCAN+rVV10, optB88-vdW and RPBE are single points on those structures. optB88-vdW is close kin to rev-vdW-DF2, so their agreement shows little, and RPBE has no dispersion, so it binds large fragments too weakly. A star marks what is adsorbed. Each fragment is alone in its cell on a clean face, where a film that grows is crowded and rough. Energies are electronic, with no zero-point energy unless they say so. The slab is Ir72, with its lowest 36 atoms held, in a cell of 1.09 nm² by 25 Å, with a dipole correction. Its k-mesh is 2×2 shifted for structures and 3×3 shifted for energies, which are extrapolated from a Gaussian smearing of 0.2 eV. Each energy had a search for lower electronic states. rev-vdW-DF2's also tested for a magnet, and the other methods have spin only where it found one. Wavenumbers are with the slab held still, so by the reduced mass the stretch of a bond to one of its atoms is too low, by up to about half where that atom is much the lighter. Reactants and products are each at their lowest found, and apart, from runs that aren't among those timed here. Atoms count as bonded within 1.22 times the sum of their covalent radii plus 0.1 Å, and hollows of different stacking aren't told apart.", "search": "The learned potential PET-MAD began 18 scans and 40 guesses with the bonds half made, and refined the lowest, which it also tried at 24 other places. Another learned potential climbed from 32 copies of the lowest tops. DFT tried 4 of the lowest paths, and a lower one may exist. Moves between sites and conformers are taken to be faster than the step. One calculator jumped between all these structures, which is the likely cause of any warning on its trajectory's energy.", "known_errors": ["Against 15 barriers of small molecules on Ru, Rh, Ir and NiAl, derived from measurements (three are those of functionals that match molecular beams, one of them RPBE), the mean absolute error was 0.41 eV (46% of the mean size) in rev-vdW-DF2, 0.50 (55%) in r²SCAN+rVV10, 0.35 (39%) in optB88-vdW and 0.16 (18%) in RPBE. On average rev-vdW-DF2 put the 7 from the gas 0.56 eV (77%) too low, the 5 splittings on the surface 0.29 eV (31%) too low and the 3 recombinations 0.28 eV (22%) too high. In rev-vdW-DF2, 29 differences between them of over 0.2 eV (0.87 on average) were 58% off, and 86% had the right sign. So rev-vdW-DF2 missed our pass mark (0.2 eV and 25%, with differences under 50% off and 85% right in sign). RPBE met it. Trends between faces are barely tested. No measured case had a halogen, a precursor or a large ligand, or was on Mo or a silicide.", "A random 162 steps were searched again on PET-MAD alone, about three times as hard and from another seed. In rev-vdW-DF2 its top was over 0.1 eV lower (about 14% of a typical barrier) in 24, and that much higher in 11. Only 10 of the lower ones were converged saddles that lead to the products, and those were at most 0.5 eV lower.", "As a test of the program alone, VASP made r²SCAN+rVV10 single points on the same structures for 1099 steps of smaller fragments without spin. Its barriers differed from our DFT code's by a mean 0.004 eV (0.6% of their mean size), and by at most 0.03."], "outcome": "The top is a saddle that was converged on DFT's forces, with a negative curvature along its mode. DFT relaxations from its two sides gave the structures before and after it. Those could stop at 0.05 eV/Å, so either may be a shelf and no true minimum.", "top_above_the_reactants_eV": {"rev-vdW-DF2": 0.37, "r²SCAN+rVV10": 0.33, "optB88-vdW": 0.47, "RPBE": 0.54, "range": "0.21 eV, 49% of their mean size (0.14 eV without RPBE)"}, "reaction_energy_eV": {"rev-vdW-DF2": -0.59, "r²SCAN+rVV10": -0.71, "optB88-vdW": -0.5, "RPBE": -0.43, "range": "0.28 eV, 50% of their mean size (0.21 eV without RPBE)", "signs": "agree"}, "rates": {"about": "By transition-state theory, at kT/h over the highest in free energy of the top and the two sides, with no tunnelling, diffusion or count of equivalent paths. Where two fragments meet, a constant is per site, and is to be multiplied by both coverages. The adsorbate's atoms vibrate harmonically on a rigid slab, with imaginary modes and those under 50 cm⁻¹ raised to that, which understates the entropy of what is loosely bound.", "°C": [200, 300, 400], "forward": {"rev-vdW-DF2_zero_point_change_to_the_top_eV": -0.12, "rev-vdW-DF2_prefactor_over_the_top_at_300_°C_per_s": "2.7e+12", "log10_rate_constant_per_s": {"rev-vdW-DF2": [9.6, 10.2, 10.6], "r²SCAN+rVV10": [10.1, 10.6, 10.9], "optB88-vdW": [8.6, 9.3, 9.8], "RPBE": [7.9, 8.8, 9.4], "range": [2.2, 1.8, 1.5], "range_without_RPBE": [1.5, 1.3, 1.1]}}, "backward": {"rev-vdW-DF2_zero_point_change_to_the_top_eV": 0.01, "rev-vdW-DF2_prefactor_over_the_top_at_300_°C_per_s": "6.2e+12", "log10_rate_constant_per_s": {"rev-vdW-DF2": [2.4, 4.2, 5.5], "r²SCAN+rVV10": [1.6, 3.6, 5.0], "optB88-vdW": [2.3, 4.2, 5.5], "RPBE": [2.4, 4.2, 5.5], "range": [0.8, 0.6, 0.5], "range_without_RPBE": [0.8, 0.6, 0.5]}}}, "in_rev-vdW-DF2": {"apart": {"cyclo[CH2CH2CH2CHCHCH]*": "C to 2 Ir; C to 1 Ir (×2)", "chd*": "C to 1 Ir (×4)", "H*": "H to 2 Ir"}, "along_the_path": {"before": {"eV_against_the_top_on_the_structures_mesh": -0.04, "parting_C5–H6_Å": 1.23, "bonded": "C to 1 Ir (×4); H to 1 Ir"}, "top": {"eV_against_the_top_on_the_structures_mesh": 0.0, "parting_C5–H6_Å": 1.4, "bonded": "C to 1 Ir (×4); H to 1 Ir"}, "after": {"eV_against_the_top_on_the_structures_mesh": -0.5, "parting_C5–H6_Å": 2.24, "bonded": "C to 1 Ir (×4); H to 2 Ir"}}, "at_the_top": {"bonds_to_the_slab_Å": {"C1–Ir(s)": [2.17], "C3–Ir(s)": [2.16], "C5–Ir(s)": [2.3], "H6–Ir(s)": [1.72], "C14–Ir(s)": [2.17]}, "own_bonds_Å": {"C1–C3": 1.47, "C3–C5": 1.46, "C5–H6": 1.4, "C5–C8": 1.52, "C8–C11": 1.53, "C1–C14": 1.43, "C11–C14": 1.52}, "bader_charge_e": 0.04, "bader_charges_e": {"C1": -0.09, "C3": -0.08, "C5": -0.06, "C8": 0.06, "C11": 0.04, "C14": -0.09}, "work_function_eV": {"clean": 5.53, "with_it": 4.36}, "d_band_centre_of_the_bonded_atoms_when_clean_eV": -1.9, "largest_move_of_a_slab_atom_Å": 0.13, "wavenumbers_cm-1": "460i 71 88 133 207 272 342 379 425 455 508 563 619 725 803 805 860 880 897 914 973 988 1053 1102 1136 1160 1198 1212 1275 1297 1324 1345 1364 1393 1420 1426 1763 2887 2911 2959 2977 3001 3041 3053 3064", "structure_Å": "C1 0.00 0.00 2.12; H2 -0.99 -0.31 2.46; C3 1.04 -1.04 2.07; H4 0.73 -2.06 2.31; C5 2.43 -0.67 2.36; H6 3.27 -0.83 1.25; H7 2.99 -1.45 2.88; C8 2.69 0.73 2.88; H9 3.75 1.00 2.76; H10 2.50 0.67 3.97; C11 1.80 1.82 2.27; H12 1.83 2.72 2.92; H13 2.24 2.14 1.31; C14 0.36 1.39 2.09; H15 -0.40 2.09 2.44; Ir(s) -0.18 0.75 0.08; Ir(s) 1.98 -1.00 0.12"}}, "run_times": ["a search for a fragment's poses with the learned potential PET-MAD (87 atoms): 496 s on 16 vCPUs (AMD EPYC).", "a search for a step's saddles with the learned potential PET-MAD (87 atoms): 654 s on 16 vCPUs (AMD EPYC).", "rev-vdW-DF2 search for a saddle and its ends in our DFT code, with the learned potential PET-MAD choosing the steps, 2 runs (87 atoms): 2,047 to 2,408 s each on 16 vCPUs (Intel Xeon).", "rev-vdW-DF2 relaxation of a slab in our DFT code (72 atoms): 37 s on 16 vCPUs (AMD EPYC).", "rev-vdW-DF2 single point on a slab in our DFT code, with a search for lower electronic states, 3 runs (72 to 87 atoms): 23 to 354 s each on 16 vCPUs (AMD EPYC).", "r²SCAN+rVV10 single point on a slab in our DFT code, with a search for lower electronic states, 2 runs (72 to 87 atoms): 120 to 199 s each on 16 vCPUs (AMD EPYC).", "optB88-vdW single point on a slab in our DFT code, with a search for lower electronic states, 2 runs (72 to 87 atoms): 48 to 113 s each on 16 vCPUs (AMD EPYC, Intel Xeon).", "RPBE single point on a slab in our DFT code, with a search for lower electronic states, 2 runs (72 to 87 atoms): 37 to 95 s each on 16 vCPUs (AMD EPYC).", "searches for saddles and their ends with a learned potential, and not DFT (87 atoms): 27 s on one shared H100.", "rev-vdW-DF2 force constants of an adsorbate by finite differences in our DFT code, 3 runs (87 atoms): 601 to 817 s each on 16 vCPUs (AMD EPYC, Intel Xeon)."]}